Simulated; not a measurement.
{"formula": "LiErF4", "space_group": "I4_1/a", "property": "effective masses", "method": {"name": "r²SCAN without spin–orbit coupling or phonons, as the bare bands' conductivity masses, averaged over each edge's carriers at 300 K", "program": "Our DFT code and BoltzTraP2 26.3.1"}, "notes": ["A carrier's mass is the harmonic mean over directions.", "The distance to the next band is the least at one k-point, among the states within 0.1 eV of the edge.", "Real 4f levels, which are left out, can lie within the gap, and then take the place of a band edge.", "Coordinates of k are in the reciprocal axes of the conventional cell.", "The remaining notes are on the crystal's structure and ground state.", "Er is calculated as trivalent, with its 4f electrons held in the core, so their moment and levels are left out. Its PAW file is pslibrary's, regenerated with an added f projector that was set by agreement with VASP.", "The gap in r²SCAN is usually too narrow, but the 4f levels that are left out, above all Pr's and Tb's, can really lie inside a wide gap, and make the real one narrower still."], "caution": "Some of these results are doubtful; see the notes after them.", "values": {"electron_mass_mₑ": 0.59, "electron_masses_by_direction_mₑ": {"in the ab plane": 0.58, "along c": 0.63}, "electron_density_of_states_mass_mₑ": 0.59, "effective_density_of_conduction_states_at_300_K_per_cm3": 1.1e+19, "conduction_bottom_at": "Γ", "distance_to_the_next_conduction_band_eV": 0.53, "hole_mass_mₑ": 9.6, "hole_masses_by_direction_mₑ": {"in the ab plane": 16, "along c": 5.5}, "hole_density_of_states_mass_mₑ": 21, "effective_density_of_valence_states_at_300_K_per_cm3": 2.5e+21, "valence_top_at": "zone-boundary point k = (0, 0, 1)", "distance_to_the_next_valence_band_eV": 0.0}, "structure": {"origin_choice": 2, "cell": {"a": 5.119, "c": 10.558}, "sites": [["Li", "4a", 0, 0.25, 0.125], ["Er", "4b", 0, 0.25, 0.625], ["F", "16f", 0.1657, 0.0324, 0.7939]], "relaxed_in": "r²SCAN", "starting_structure": "a calculated one, made by putting other elements into a structure from the Materials Project or the Crystallography Open Database and relaxing it with the learned potential PET-OMat"}, "ground_state": {"method": "r²SCAN", "program": "our DFT code", "energy_above_hull_meV_per_atom": 0, "magnetic_order_without_4f_moments": "none"}, "notes_on_the_results": {"notes": ["Two bands meet at the valence top, to within 5 meV.", "HSE06 puts the valence top at Γ, so the holes' masses may differ from these.", "The remaining notes are on the crystal's structure and ground state.", "Only estimates put some other structures of this formula higher, so one may still be lower. They rest partly on a stored DFT result in VASP's r²SCAN, shifted by a fit to the scale of our DFT code's r²SCAN, and partly on a structure that a learned potential relaxed, and DFT didn't."], "on_the_method": {"known_error": "We have no test on bands as narrow as its holes', whose masses depend strongly on the functional, and whose real carriers often hop as small polarons."}}, "run_times": {"this_property": ["Our DFT code, r²SCAN single point with band energies, 2 runs (12 atoms, 75 k-points): 8 s (bands at 1 k-point) and 19 s (bands at 67 k-points) on 4 vCPUs (Intel Xeon).", "Our DFT code, r²SCAN single point with band energies, 4 runs (12 atoms, 75 k-points): from 5 s (bands at 302 k-points) to 17 s (bands at 320 k-points) on 16 vCPUs, summing to 38 s.", "BoltzTraP2, band interpolation and Boltzmann transport (12 atoms, 7 bands, 468 irreducible k-points): 6 s on 4 vCPUs (AMD EPYC).", "Together these used 12 vCPU-minutes."]}}